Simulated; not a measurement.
{"formula": "AgMnO4", "space_group": "P2_1/c", "property": "point defect", "of": {"defect": "F on O's site", "site": ["O", "4e", 0.23, 0.5612, 0.4826]}, "method": {"name": "r²SCAN supercell at one k-point, searched from several starting structures in PBEsol, corrected for its size, and set against HSE06's band edges", "program": "VASP 6.6.1, with our DFT code for the band edges and the permittivity, and pydefect 0.10.1 for the correction", "known_error": "Twenty donors' levels were 0.15 eV from measured ones on average, but the seven deeper than 0.1 eV were 0.4 off and the worst 1.4; formation energies were 0.5 eV off for Schottky and Frenkel pairs, nearly all in halides, and a like calculation of neutral oxygen vacancies was 0.8 eV off."}, "notes": ["Each charge's spin was chosen at a k-point that splits degenerate levels, and in PBEsol unless another came close there, so a higher one may be the true one. Only the nearest neighbours are listed, so longer bonds may be left out.", "The remaining notes are on the crystal's structure and ground state.", "r²SCAN puts Cu's and Ag's filled d levels too high, so such a compound's gap is typically 0.8 to 1.5 eV too narrow, and can close."], "caution": "Some of these results are doubtful; see the notes after them.", "structure": {"cell": {"a": 5.568, "b": 8.269, "c": 8.687, "beta": 126.11}, "sites": [["Ag", "4e", 0.0986, 0.0395, 0.343], ["Mn", "4e", 0.3915, 0.6884, 0.6532], ["O", "4e", 0.1973, 0.646, 0.0892], ["O", "4e", 0.23, 0.5612, 0.4826], ["O", "4e", 0.2818, 0.2264, 0.788], ["O", "4e", 0.4212, 0.6152, 0.8369]], "relaxed_in": "r²SCAN", "starting_structure": "a measured one from the Crystallography Open Database"}, "values": {"host_band_gap_eV": 1.44, "stable_charges": null, "transition_levels": [{"charges": "+1/0", "above_valence_band_eV": null, "below_conduction_band_eV": null}, {"charges": "0/-1", "above_valence_band_eV": 1.12, "below_conduction_band_eV": 0.32}], "formation_energy_with_fermi_level_at_valence_band_top_eV": {"+1": null, "0": 0.63, "-1": 1.75}, "formation_energy_with_fermi_level_in_mid_gap_eV": 0.63, "growth_for_these_energies": {"chemical_potentials_from_elements_at_0_K_eV": {"F": -1.99, "O": 0.0}, "in_equilibrium_with": ["the phases into which the crystal would decompose, in its place", "solid MnO₂ from the Materials Project", "solid Ag₄Mn₃O₈ from the Materials Project", "solid Ag₂MnF₆ from OQMD"]}, "unpaired_electrons": {"+1": 0, "0": 1, "-1": 2}}, "ground_state": {"method": "r²SCAN", "program": "our DFT code", "energy_above_hull_meV_per_atom": 75, "magnetic_order": "none"}, "notes_on_the_results": {"notes": ["Charges from +1 to −1 were calculated, in a supercell of 96 atoms whose images lie 11.1 Å apart. There, at one mean-value k-point, away from Γ, VASP relaxed twelve defect structures with PBEsol, and then, with r²SCAN, the best at each charge that the defect held. A relaxation stops, often at its first step in the second functional, once it is predicted to gain under 4 meV more in the first or 8 meV in the second, and that gain is counted. One that runs out of steps may have up to 50 meV left. The size correction (after Kumagai and Oba) uses a static permittivity of 9.5 to 12.7 by axis. Of three sites it is on the one that is lowest at a charge of +1, by 0.04 and 0.21 eV in PBEsol. Its other charges were started only there, and on another site its levels may differ. Of the four sites that O has, only three were calculated.", "Aligned by the mean electrostatic potential, HSE06's valence-band top lies 0.52 eV below r²SCAN's, and its conduction-band bottom 0.21 eV above r²SCAN's, whose gap is 0.71 eV with the supercell's settings. Unless it is said below, a deep level stays put while those edges move, so its depth changes by that edge's shift.", "At a charge of +1, it has 1 Mn at 1.72 Å, where O had 1 Mn at 1.59 Å. At a charge of 0, with one unpaired electron and 65% of the atoms' spin on one Mn, it has 1 Mn at 1.74 Å, where O had 1 Mn at 1.59 Å. At a charge of −1, with two unpaired electrons and 56% of the atoms' spin on one Mn, it has 1 Mn at 1.76 Å, where O had 1 Mn at 1.59 Å.", "By these energies the crystal can't form from O₂ at 1000 K and 1 bar (−1.10 eV for O), so, of the growths that its competing phases allow, the one that needs the least of that gas is taken, whether or not it is the best. These energies put the crystal 68 meV per atom above its competing phases of other formulas, so it is taken as level with them, which narrows the chemical potentials' range or fixes them.", "The following capture's numbers are only for information, and aren't settled, since the energy of one of its two charges isn't. At a charge of +1 the defect can capture an electron from the conduction-band bottom, which frees 0.89 eV. The atoms then move, by 1.4 amu^½ Å in mass-weighted distance, and give 0.12 eV to phonons, so the emission peaks at 0.78 eV. Of that relaxation, 0.04 eV is the correction for the cell's size, mostly for the ions' polarisation beyond it. The motion and its forces are only those within the cell. By the forces that set off that motion, the phonons' mean energy is 72 meV. That makes the band 0.22 eV wide at half its height in the cold, and 0.23 eV at 300 K. The classical barrier to capture and the Huang–Rhys factor are too sensitive to the small forces that were left on the initial structure to be given. Any error in HSE06's gap passes into these energies. Stiff modes rule the phonons' mean energy, and far softer ones the atoms' motion, so a Huang–Rhys factor made from that energy couldn't be trusted. In our tests in GaN, this method's emission peaks were 0.15 to 0.9 eV too low.", "This method gives each carrier all of its band edge's move from r²SCAN to HSE06, or none of it, though a carrier may really take a part. Carriers that several atoms near the defect share are given none, which may leave the calculated state too low at a charge of +1. So the energy at a charge of +1 turns on that, and isn't settled. That leaves the list of stable charges and the level (+1/0) unsettled.", "These numbers aren't settled, and are only for information. The charges that came out stable are +1, 0 and −1. With the Fermi level at the valence-band top, the formation energy came out at 0.09 eV at a charge of +1. Counted from the valence-band top, the runs put the level (+1/0) at 0.54 eV.", "No growth is in equilibrium with so unstable a crystal. Its own atoms' chemical potentials are on average 0.07 eV higher than those that are used, and one element's may be many times that, which would shift the formation energies, but not the levels.", "Another form of this crystal is 5 meV per atom lower, so this one may be unstable to a distortion that this supercell can't hold."]}, "run_times": {"this_property": ["Our DFT code, r²SCAN single point (24 atoms, 36 k-points): 14 s on 4 vCPUs (Intel Xeon 6975P-C).", "Our DFT code, HSE06 single point with band energies (24 atoms, 54 k-points, bands at 2 k-points): 3.3 min on 16 vCPUs (AMD EPYC).", "Our DFT code, r²SCAN single point with band energies (24 atoms, 60 k-points, bands at 4 k-points): 20 s on 16 vCPUs (Intel Xeon).", "Our DFT code, r²SCAN DFPT Γ-point phonons, permittivity and Born charges with their ground state (24 atoms, 120 k-points, further k-points of its own for the field's response): 10 min on 16 vCPUs (Intel Xeon).", "pydefect, finite-size charge corrections, 13 runs: 1 to 4 s each on 4 vCPUs (AMD EPYC), summing to 31 s.", "Its runs, timed or not, include those on the perfect crystal, and any on an element, but not those behind its hull of competing phases."]}}